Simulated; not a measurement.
{"formula": "PuTiBr6", "space_group": "C2/m", "property": "effective masses", "method": {"name": "r²SCAN+U+rVV10 without spin–orbit coupling or phonons, as the bare bands' conductivity masses, averaged over each edge's carriers at 300 K", "program": "The DFT code and BoltzTraP2 26.3.1"}, "notes": ["A carrier's mass is the harmonic mean over directions.", "The distance to the next band is the least at one k-point, among the states within 0.1 eV of the edge.", "A density-of-states mass is that of one band with both spins which would hold as many carriers.", "The moments are held in their order, which a real crystal may have lost at 300 K. Another order, even of nearly the same energy, can halve or double a heavy mass.", "Values are capped at 50 mₑ. A heavier mass is only rough, and the interpolation's noise can make it far too light.", "These masses can depend strongly on the U, and with the same U two codes differed by a quarter in one of our tests. Real carriers in such a crystal may hop as small polarons, which are left out.", "In reality an actinide's 5f bands are much changed by spin–orbit coupling and by correlation, which are left out, so the figures for any edge that is made of them are only a rough guide.", "Coordinates of k are in the reciprocal axes of the conventional cell.", "The remaining notes are on the crystal's structure and ground state.", "A partly filled 5f shell has several states in r²SCAN, and a calculation can end in one that is up to 0.1 eV per atom above the lowest, with another gap and another ranking of the magnetic orders.", "r²SCAN puts the filled 5f levels of plutonium too high and the empty ones too low, so the real gap may be much wider than r²SCAN's, as it was by 1.5 to 2 eV in our tests of three dioxides.", "With spin–orbit coupling a gap in r²SCAN+U+rVV10 is usually too narrow, so it needn't be nearer the real one than the gap without.", "r²SCAN+U+rVV10 can choose the wrong magnetic order, or give one to a crystal that really has none."], "caution": "Some of these results are doubtful; see the notes after them.", "values": {"electron_mass_mₑ": 4.1, "electron_masses_by_direction_mₑ": {"at 13° from [10−1]": 1.9, "at 14° from [101]": 7.8, "along b": 12}, "electron_mass_within_layers_mₑ": 3.0, "electron_density_of_states_mass_mₑ": 2.8, "effective_density_of_conduction_states_at_300_K_per_cm3": 1.2e+20, "conduction_bottom_at": "zone-boundary point k = (0, 1, 0.5)", "distance_to_the_next_conduction_band_of_its_spin_eV": 0.07, "distance_to_the_conduction_bottom_of_the_other_spin_eV": 0.84, "hole_mass_mₑ": "over 50", "hole_masses_by_direction_mₑ": {"at 6° from [10−1]": 43, "at 5° from [101]": "over 50", "along b": "over 50"}, "hole_mass_within_layers_mₑ": "over 50", "hole_density_of_states_mass_mₑ": 16, "effective_density_of_valence_states_at_300_K_per_cm3": 1.5e+21, "valence_top_at": "zone-boundary point k = (0, 1, 0)", "distance_to_the_next_valence_band_of_its_spin_eV": 0.15, "distance_to_the_valence_top_of_the_other_spin_eV": 1.43}, "structure": {"cell": {"a": 6.776, "b": 11.543, "c": 6.713, "beta": 107.46}, "sites": [["Pu", "2a", 0, 0, 0], ["Ti", "2d", 0, 0.5, 0.5], ["Br", "4i", 0.255, 0, 0.7269], ["Br", "8j", 0.2207, 0.3383, 0.7366]], "relaxed_in": "r²SCAN+U+rVV10 (U = 1.4 eV on Ti)", "starting_structure": "a calculated one from the Alexandria database"}, "ground_state": {"method": "r²SCAN+U+rVV10", "program": "dft", "energy_above_hull_meV_per_atom": 65, "magnetic_order": "ferromagnetic", "kind_of_order_is_decided_in_this_method": false}, "notes_on_the_results": {"notes": ["Holes, whose edge lies at the zone-boundary point k = (0, 1, 0): 43.4 mₑ at 6° from [10−1], 280 at 5° from [101] and 2100 along b, with a harmonic mean of 110. Within the layers the mass runs from 43.4 mₑ at 6° from [10−1] to 280 at 5° from [101], with a harmonic mean of 75, or 46.5 with the heavier counted as 50. Their density-of-states mass, that of one band with both spins which would hold as many carriers as all their valleys do, is 15.6 mₑ. At the edge's own wavevector, the next band of its spin lies 0.22 eV lower. Among the states within 0.1 eV of the edge, that vertical distance falls to about 0.15 eV. The other spin's edge lies about 1.43 eV lower.", "HSE06 puts the conduction bottom at zone-boundary point k = (0.5, 0.5, −0.5), so the electrons' masses may differ from these.", "HSE06 puts the valence top at zone-boundary point k = (0, 0, 0.5), so the holes' masses may differ from these.", "The gap of these bands, 0.83 eV, is well under HSE06's, 2.39, so their edges may be other states than the real ones, or have other shapes.", "The remaining notes are on the crystal's structure and ground state.", "The ground state's moments on plutonium are the spins alone, without the orbital moments that spin–orbit coupling brings. The real moments on plutonium, and their order, may be quite different, or they may vanish.", "The magnetic order is undecided, since the lowest states are too close to rank with confidence."], "on_the_method": {"known_error": "We have no test on magnets or on bands as narrow as its electrons' and holes', whose masses depend strongly on the functional and the U, and whose real carriers often hop as small polarons."}}, "run_times": {"this_property": ["r²SCAN+U+rVV10 single point with band energies, 5 runs (8 atoms, 180 k-points, spin-polarised): from 31 s (bands at 68 k-points) to 92 s (bands at 320 k-points) on 16 vCPUs, summing to 5.3 min.", "BoltzTraP2, band interpolation and Boltzmann transport (8 atoms, 7 bands, 327 irreducible k-points): 8 s on 4 vCPUs (AMD EPYC).", "Together these used 85 vCPU-minutes."]}}